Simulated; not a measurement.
{"formula": "Rb2NaRhCl6", "space_group": "P-3m1", "property": "band gap", "method": {"name": "HSE06, without phonons or spin–orbit coupling, but for the values that name the coupling", "program": "dft", "known_error": "In our tests on 13 compounds of Ru, Rh or Os without moments, to which it gave under 2.3 eV, HSE06's gap was always wider than the measured one, by 0.35 eV on average."}, "notes": ["If this gap lies between the filled and the empty d levels of Rh, excitations within that shell can absorb light far below it."], "values": {"band_gap_eV": 3.41, "gap_type": "indirect", "valence_top_at": "M", "conduction_bottom_at": "L", "least_direct_gap_eV": 3.46, "least_direct_gap_at": "L", "band_gap_with_spin_orbit_eV": 3.38}, "structure": {"cell": {"a": 6.935, "c": 6.428}, "sites": [["Rb", "2d", "1/3", "2/3", 0.2949], ["Na", "1a", 0, 0, 0], ["Rh", "1b", 0, 0, 0.5], ["Cl", "6i", 0.1612, 0.8388, 0.7109]], "relaxed_in": "r²SCAN+rVV10", "starting_structure": "a calculated one, made by putting other elements into a structure from the Materials Project or the Crystallography Open Database and relaxing it with the learned potential PET-OMat"}, "ground_state": {"method": "r²SCAN+rVV10", "program": "dft", "energy_above_hull_meV_per_atom": 5, "band_gap_eV": 2.03, "magnetic_order": "none"}, "notes_on_the_results": {"notes": ["The gap with spin–orbit coupling is HSE06's, less the 0.03 eV that the coupling takes from the gap in r²SCAN on this structure."]}, "run_times": {"this_property": ["HSE06 single point with band energies (10 atoms, 48 k-points, bands at 1 k-point): 12 s on 16 vCPUs (AMD EPYC).", "r²SCAN single point, 2 runs (10 atoms): 6 s (48 k-points) and 14 s (162 k-points) on 4 vCPUs (AMD EPYC).", "r²SCAN single point with band energies, 2 runs (10 atoms, 48 k-points): 7 s (bands at 21 k-points) and 8 s (bands at 41 k-points) on 4 vCPUs (AMD EPYC).", "r²SCAN+SOC single point with band energies (10 atoms, 48 k-points, with a search for the band edges over many further k-points): 11 s on 16 vCPUs (AMD EPYC).", "Together these used 8.5 vCPU-minutes.", "Of these, the runs added for a study of the band edges with spin–orbit coupling (methods run: r²SCAN, r²SCAN+SOC) used 5.3 vCPU-minutes.", "A calculation may also rest on runs that weren't added for it."]}}